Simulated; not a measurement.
{"formula": "TaAu3", "space_group": "P4/mmm", "property": "relaxed structure and formation energy", "method": {"name": "r²SCAN", "program": "our DFT code", "known_error": "On alloys and other crystals with few anions or none in our tests, it missed measured formation enthalpies by 0.05 eV per atom and volumes by 1.5% on average. Its competing phases and elements may have used any of our builds. Put on one zero, their energies agreed within 0.13 meV per atom in nine of ten, but about one magnetic run in fifty ended in another state."}, "notes": ["A learned potential took the relaxation's first steps, and DFT finished it. No distortion of lower symmetry was looked for, except any that an order of spins or orbitals brings, so the crystal may be unstable against one.", "The values with spin–orbit coupling rest on a further run, with no atom moved. All the others leave it out. In our tests on six compounds, our DFT code and VASP differed by 0.01 eV per atom on average in the coupling's effect on the formation energy.", "The hull is built from a list of measured and predicted phases of these elements, in the same method. Most of those were relaxed by a learned potential and then loosely by DFT, which in a few left the potential's cell as it was.", "In our tests the cohesive energies of 22 transition metals missed by 0.4 eV per atom on average, and a compound carries its elements' errors in proportion.", "The states at the Fermi level are averaged over about 0.1 eV.", "A label such as Au1 counts that element's sites, in the structure's order.", "The formation energy is relative to bcc Ta and fcc Au.", "Our list of phases has no other structure of this formula, so none was compared."], "values": {"formation_energy_eV_per_atom": -0.074, "energy_above_hull_meV_per_atom": 2, "cohesive_energy_eV_per_atom": 4.63, "band_gap_eV": 0.0, "states_at_fermi_level_per_eV_per_atom": 0.52, "unenhanced_sommerfeld_coefficient_mJ_per_K2_per_mol_of_atoms": 1.22, "density_g_per_cm3": 18.37, "volume_Å3_per_atom": 17.45, "magnetic_order": "none", "formation_energy_with_spin_orbit_eV_per_atom": -0.088, "band_gap_with_spin_orbit_eV": 0.0, "states_at_fermi_level_with_spin_orbit_per_eV_per_atom": 0.54, "dimensions_of_bonding": 3, "is_polar": false, "nearest_neighbours_Å": {"Ta–Au": 2.86, "Au–Au": 2.93}, "neighbours": {"Ta": "8 Au at 2.86 Å and 4 Ta at 2.93 Å [cuboctahedron]", "Au1": "12 Au (4 at 2.93 and 8 at 2.95 Å) [cuboctahedron]", "Au2": "4 Ta at 2.86 Å and 8 Au (4 at 2.93 and 4 at 2.95 Å) [cuboctahedron]"}, "lowest_mixture_of_other_formulas": [{"formula": "TaAu4", "space_group": "I4/mmm", "share_of_atoms": 0.875, "formation_energy_eV_per_atom": -0.062, "structure_is_from": "Alexandria"}, {"formula": "Ta3Au2", "space_group": "I4/mmm", "share_of_atoms": 0.125, "formation_energy_eV_per_atom": -0.172, "structure_is_by_analogy": true}], "energy_above_that_mixture_meV_per_atom": 2}, "structure": {"cell": {"a": 2.93, "c": 8.128}, "sites": [["Ta", "1a", 0, 0, 0], ["Au", "1b", 0, 0, 0.5], ["Au", "2h", 0.5, 0.5, 0.2423]], "relaxed_in": "r²SCAN", "before_relaxation": {"source": "a calculated one from the Alexandria database", "space_group": "P4/mmm", "cell": {"a": 2.963, "c": 8.18}, "sites": [["Ta", "1a", 0, 0, 0], ["Au", "1b", 0, 0, 0.5], ["Au", "2h", 0.5, 0.5, 0.2399]]}}, "notes_on_the_results": {"notes": ["The relaxed crystal is itself among the listed phases, one from Alexandria.", "No lower state came from starting with parallel or opposed spins."]}, "run_times": {"relaxation_and_ground_state": ["The learned potential PET-MAD, first guess at the structure, which DFT may not use (4 atoms): 13 s on 4 vCPUs (AMD EPYC).", "Our DFT code, r²SCAN single point, 11 runs: from 4 s (4 atoms, 432 k-points, light settings) to 30 s (8 atoms, 288 k-points, spin-polarised, light settings) on 4 vCPUs, summing to 1.7 min.", "Our DFT code, r²SCAN relaxation, 2 runs (4 atoms): 7 s (486 k-points, 5 steps) and 20 s (3,072 k-points, 6 steps) on 4 vCPUs.", "Our DFT code, r²SCAN single point with band energies (4 atoms, 600 k-points, bands at 288 k-points): 9 s on 4 vCPUs (Intel Xeon 6975P-C).", "Our DFT code, r²SCAN single point with density of states (4 atoms, 2,000 k-points): 9 s on 4 vCPUs (AMD EPYC 9R45).", "Our DFT code, r²SCAN+SOC single point with density of states (4 atoms, 2,000 k-points): 57 s on 4 vCPUs (Intel Xeon Platinum 8175M).", "Together these used 15 vCPU-minutes."]}}